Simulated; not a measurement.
{"formula": "Cs2Eu(CO3)2", "space_group": "R-3m", "property": "band gap", "method": {"name": "HSE06, without phonons or spin–orbit coupling", "program": "our DFT code", "known_error": "In our tests on three rock-salt chalcogenides of divalent europium, HSE06's gap was 1 to 1.5 eV narrower than the measured one, and we have no test on its other compounds."}, "notes": ["The least direct gap is taken within one spin.", "With divalent europium this gap depends on the code: VASP's is usually about 0.3 eV narrower than our DFT code's.", "HSE06's band edges were sought on its k-mesh, at points where the ground state's bands lie at or near their edges, and where its own levels pointed to a narrower gap. So a place that symmetry doesn't fix is usually taken from those bands, and is only rough.", "HSE06 with spin–orbit coupling isn't set up here for magnets.", "Coordinates of k are in the reciprocal axes of the conventional cell.", "The remaining notes are on the crystal's structure and ground state.", "r²SCAN can make the volume of a compound of divalent Eu 5% too small.", "r²SCAN puts europium's filled 4f states too high, so the real gap may be much wider than r²SCAN's.", "r²SCAN can choose the wrong magnetic order, or give one to a crystal that really has none."], "caution": "The crystal's structure or ground state is in some doubt; see the notes after the results.", "values": {"band_gap_eV": 2.94, "gap_type": "indirect", "valence_top_at": "near k = (0.36, 0.29, 0.39)", "conduction_bottom_at": "zone-boundary point k = (0, 0, 1.5)", "least_direct_gap_eV": 3.0, "least_direct_gap_at": "zone-boundary point k = (0, 0, 1.5)", "band_gap_with_spin_orbit_eV": null}, "structure": {"cell": {"a": 5.777, "c": 19.791}, "sites": [["Cs", "6c", 0, 0, 0.2134], ["Eu", "3a", 0, 0, 0], ["C", "6c", 0, 0, 0.4044], ["O", "18h", 0.1291, 0.8709, 0.5954]], "relaxed_in": "r²SCAN", "starting_structure": "a calculated one from the Open Quantum Materials Database"}, "ground_state": {"method": "r²SCAN", "program": "our DFT code", "energy_above_hull_meV_per_atom": 12, "band_gap_eV": 0.8, "magnetic_order": "ferromagnetic", "kind_of_order_is_decided_in_this_method": false}, "notes_on_the_results": {"notes": ["Both edges belong to the majority spin.", "The remaining notes are on the crystal's structure and ground state.", "The magnetic order is undecided, since the lowest states are too close to rank with confidence.", "The gap depends on the order: in r²SCAN and on the same k-points, another state, with opposed spins and no net moment, has a gap that is 0.11 eV wider."]}, "run_times": {"this_property": ["Our DFT code, HSE06 single point with band energies (11 atoms, 50 k-points, bands at 4 k-points, spin-polarised): 31 s on 16 vCPUs (Intel Xeon)."]}}